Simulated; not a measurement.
{"formula": "LaY2Ir7Cu2", "space_group": "R-3m", "property": "Mössbauer parameters", "of": {"nucleus": "193Ir"}, "method": {"name": "r²SCAN", "program": "dft", "known_error": "These runs use's own PAW data, which differ from the ground state's."}, "notes": ["Spin–orbit coupling is left out, which can move the gradients at and beside Ir. In our tests it moved some heavy elements' by next to nothing, and Bi's in Bi₂Se₃ by over half."], "structure": {"cell": {"a": 5.33, "c": 25.268}, "sites": [["La", "3a", 0, 0, 0], ["Y", "6c", 0, 0, 0.1409], ["Ir", "3b", 0, 0, 0.5], ["Ir", "18h", 0.1641, 0.8359, 0.2507], ["Cu", "6c", 0, 0, 0.3344]], "relaxed_in": "r²SCAN", "starting_structure": "a guess, made by putting other elements into another crystal's structure, and relaxing or resizing it with learned potentials"}, "values": {"sites": {"Ir1": {"isomer_shift_mm_per_s": 1.19, "quadrupole_splitting_mm_per_s": -2.32, "Vzz_1e21_V_per_m2": -15.1, "asymmetry": 0, "Vzz_axis": "along c"}, "Ir2": {"isomer_shift_mm_per_s": 1.06, "quadrupole_splitting_mm_per_s": -3.61, "Vzz_1e21_V_per_m2": -23.1, "asymmetry": 0.25, "Vzz_axis": "at 63° to its shortest bond (to Cu)"}}, "mean_isomer_shift_mm_per_s": 1.07}, "ground_state": {"method": "r²SCAN", "program": "dft", "energy_above_hull_meV_per_atom": 0, "magnetic_order": "none"}, "notes_on_the_results": {"notes": ["The parameters are for atoms at rest. Velocities are for the γ ray of 73 keV. The splitting has the sign of eQVzz, for the ground level's tabulated quadrupole moment Q of +751 mb (Stone, IAEA, INDC(NDS)-0833, 2021). A site's number counts its element's sites in the structure's order.", "By Löwdin's projections in the DFT code, Ir1's d orbitals hold 7.93 electrons, and dxy + dx²−y² − (dxz + dyz)/2 − dz² is +0.34, with z along the axis of Vzz; Ir2's d orbitals hold 8.03 electrons, and dxy + dx²−y² − (dxz + dyz)/2 − dz² is +0.27, with z along the axis of Vzz. These counts move charge from anions to cations, so they compare only between sites with like neighbours, and to about 0.03 electron. A positive imbalance makes Vzz more positive, but uneven p orbitals, which aren't counted, often outweigh it.", "The isomer shift is against Ir metal, from the density at the nucleus by a straight line that is fitted to the measured shifts of 7 sites. So few sites make the known error itself unsure, and five of them are complex ions, which we calculated in salts of our own choice."]}, "run_times": {"this_property": ["r²SCAN single point with electric field gradients (12 atoms, 864 k-points): 3.0 min on 4 vCPUs (Intel Xeon).", "r²SCAN single point with electric field gradients on a coarser k-mesh as a check (12 atoms, 500 k-points): 49 s on 4 vCPUs (Intel Xeon).", "r²SCAN single point (12 atoms, 500 k-points): 48 s on 4 vCPUs (AMD EPYC).", "Together these used 19 vCPU-minutes."]}}